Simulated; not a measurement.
{"formula": "HfNiRuGa", "space_group": "F-43m", "property": "optical response and colour of a metal", "method": {"name": "r²SCAN", "program": "dft", "known_error": "In our tests on 21 metals, its reflectance near 633 nm missed the measured one by 4 percentage points in the median, but by 19 to 28 in copper, TiN and AuAl₂, and in an earlier test by 38 in VN."}, "notes": ["The spectrum is that of independent particles, without local fields or spin–orbit coupling. The free electrons' damping isn't calculated, but taken as 0.1 eV. The transitions between bands are smeared by 0.1 eV, and their lifetimes, which would smooth peaks and dips, are left out.", "A reflectance is a flat surface's at normal incidence, and the colour is that of its mirror reflection in daylight. They and ε are means over polarisations. The film is free-standing and has that mean ε, and the sunlight is AM1.5G. The sphere is far smaller than the wavelength, and a value for a range is a mean over photon energy. The dip is the lowest clear local minimum from 390 to 750 nm, and its place is only rough.", "These are the figures of the magnetic order that is given, and can change much with that order. The plasma energy and colour can be far off if the moments are false.", "The lowest plasmon is taken as the first energy at which ε₁ rises through zero with an ε₂ under 2, or under 5 if that zero is sharp. The strongest peak of energy loss can lie far higher. Over 8 eV ε₁ often grazes zero, so the plasmon can be many eV wide, and another zero could have counted. Its energy hasn't been tested against measurement."], "caution": "The crystal's structure or ground state is in some doubt; see the notes after the results.", "values": {"unscreened_plasma_energy_of_free_electrons_eV": 4.19, "lowest_plasmon_eV": 15.92, "interband_onset_eV": null, "reflectance_percent": {"450 nm": 47, "550 nm": 44, "633 nm": 46, "650 nm": 46}, "permittivity_at_633_nm": {"ε1": 7.5, "ε2": 17}, "dip_in_reflectance": {"wavelength_nm": 560, "reflectance_percent": 44}, "interband_ε2": {"0.5 eV": 35, "0.75 eV": 37, "1 eV": 17, "1.25 eV": 17, "1.5 eV": 19, "2 eV": 17, "3 eV": 18, "5 eV": 17}, "colour_CIELAB": {"L*": 73, "a*": 1, "b*": -3, "C*": 3}, "sunlight_absorbed_by_an_opaque_piece_percent": 50, "daylight_through_a_10_nm_film_percent": 27, "absorption_of_a_small_sphere_in_water_um2_per_um3": {"400 to 700 nm": 11, "700 to 1350 nm": 6.5}, "mean_interband_ε2_from_800_to_2500_nm": 25}, "structure": {"cell": {"a": 6.153}, "sites": [["Hf", "4a", 0, 0, 0], ["Ni", "4c", 0.25, 0.25, 0.25], ["Ru", "4d", 0.75, 0.75, 0.75], ["Ga", "4b", 0.5, 0.5, 0.5]], "relaxed_in": "r²SCAN", "starting_structure": "a calculated one from the Open Quantum Materials Database"}, "ground_state": {"method": "r²SCAN", "program": "dft", "energy_above_hull_meV_per_atom": 86, "magnetic_order": "ferromagnetic", "kind_of_order_is_decided_in_this_method": false}, "notes_on_the_results": {"notes": ["The mean ε₁ first rises through zero at 1.10 eV, but with an ε₂ of 16 that is too damped to count as a plasmon. The lowest zero that is sharp, or has little loss, is the plasmon at 15.92 eV.", "Up to 8 eV, the mean ε₂ of the transitions between bands has local peaks of 39 at 0.6 eV, 20 at 2.9 eV and 19 at 4.7 eV. It is already over 1 at 0.3 eV, the lowest energy that is looked at, so no onset is given. A clear window, in which it stays under 1 just above the plasmon, is looked for only where the plasmon lies under 5 eV.", "Between 0.5 and 5 eV, a small sphere of it in water absorbs with its most prominent peak at 3.19 eV, where its cross-section for each volume is 27 μm² per μm³ and ε is 1.2 + 11i. The sphere's plasmon needs ε₁ near −3.5 and a small ε₂.", "The remaining notes are on the crystal's structure and ground state.", "The magnetic order is undecided, since the lowest states are too close to rank with confidence. DFT often gives a metal weak moments that the real one lacks, so this one's may not be real."]}, "run_times": {"this_property": ["r²SCAN single point with independent-particle optics (4 atoms, 15×15×15 k-mesh, 72 bands, k·p interpolation between the k-points, spin-polarised): 93 s on 4 vCPUs (Intel Xeon)."]}}